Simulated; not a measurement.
{"formula": "ScZrCoSi2", "space_group": "C2/m", "property": "relaxed structure and formation energy", "method": {"name": "r²SCAN", "program": "dft", "known_error": "On magnetic metals in our tests, it missed measured formation enthalpies by 0.08 eV per atom and volumes by 2% on average. Its competing phases and elements may have used any of our builds. Put on one zero, their energies agreed within 0.13 meV per atom in nine of ten, but about one magnetic run in fifty ended in another state."}, "notes": ["A learned potential took the relaxation's first steps, and DFT finished it. No distortion of lower symmetry was looked for, except any that an order of spins or orbitals brings, so the crystal may be unstable against one.", "The hull is built from a list of measured and predicted phases of these elements, in the same method. Most of those were relaxed by a learned potential and then loosely by DFT, which in a few left the potential's cell as it was.", "In our tests the cohesive energies of 22 transition metals missed by 0.4 eV per atom on average, and a compound carries its elements' errors in proportion.", "The states at the Fermi level are averaged over about 0.1 eV.", "A label such as Si1 counts that element's sites, in the structure's order.", "Our list of phases has no other structure of this formula, so none was compared.", "r²SCAN puts the magnetic metals Cr, Fe and Co too low in energy beside many of their compounds, so one that has been made can seem unstable, most of all where that element is among its competing phases. In our tests, the formation energies of CoSb, Co₂P, Zr₂Co, HfCo₂, FeGe, FeSi and Cr₃Si lay about 0.1 to 0.2 eV per atom above measured ones, but those of Pt's alloys with Cr or Fe (CrPt₃, FePt, FePt₃ and Fe₃Pt) lay about as far below.", "r²SCAN can give a metal moments that are too large, or that the real one lacks, and can choose the wrong order."], "caution": "Some of these results are doubtful; see the notes after them.", "values": {"formation_energy_eV_per_atom": -0.865, "energy_above_hull_meV_per_atom": 0, "cohesive_energy_eV_per_atom": 5.62, "band_gap_eV": 0.0, "states_at_fermi_level_per_eV_per_atom": 0.43, "unenhanced_sommerfeld_coefficient_mJ_per_K2_per_mol_of_atoms": 1.02, "density_g_per_cm3": 5.25, "volume_Å3_per_atom": 15.9, "magnetic_order": "ferromagnetic", "kind_of_order_is_decided_in_this_method": false, "net_moment_μB_per_formula_unit": 0.51, "dimensions_of_bonding": 3, "is_polar": false, "nearest_neighbours_Å": {"Co–Si": 2.25, "Sc–Si": 2.7, "Zr–Si": 2.74}, "neighbours": {"Sc": "7 Si at 2.70 to 3.13 Å, 4 Co (1 at 2.82, 2 at 2.83 and 1 at 2.93 Å), 1 Sc at 3.24 Å and 4 Zr (2 at 3.41, 1 at 3.42 and 1 at 3.54 Å)", "Zr": "6 Si at 2.74 to 2.87 Å, 2 Co at 3.11 Å, 3 Zr (1 at 3.20 and 2 at 3.36 Å) and 4 Sc (2 at 3.41, 1 at 3.42 and 1 at 3.54 Å)", "Co": "4 Si (2 at 2.25, 1 at 2.31 and 1 at 2.38 Å), 4 Sc (1 at 2.82, 2 at 2.83 and 1 at 2.93 Å), 2 Co at 2.94 Å and 2 Zr at 3.11 Å", "Si1": "3 Co (2 at 2.25 and 1 at 2.31 Å), 1 Si at 2.52 Å, 1 Zr at 2.74 Å and 4 Sc (2 at 2.82 and 2 at 2.86 Å)", "Si2": "1 Co at 2.38 Å, 1 Si at 2.48 Å, 2 Sc at 2.70 Å and 5 Zr (2 at 2.79, 2 at 2.84 and 1 at 2.87 Å)"}, "lowest_mixture_of_other_formulas": [{"formula": "ScCoSi", "space_group": "Pnma", "share_of_atoms": 0.6, "formation_energy_eV_per_atom": -0.785, "structure_is_from": "the Materials Project"}, {"formula": "ZrSi", "space_group": "Cmcm", "share_of_atoms": 0.4, "formation_energy_eV_per_atom": -0.98, "structure_is_from": "the Materials Project"}], "energy_above_that_mixture_meV_per_atom": -2}, "structure": {"cell": {"a": 9.822, "b": 3.916, "c": 9.417, "beta": 118.63}, "sites": [["Sc", "4i", 0.0005, 0, 0.1722], ["Zr", "4i", 0.1857, 0, 0.6001], ["Co", "4i", 0.2747, 0, 0.1262], ["Si", "4i", 0.3538, 0, 0.931], ["Si", "4i", 0.4888, 0, 0.6257]], "relaxed_in": "r²SCAN", "before_relaxation": {"source": "a calculated one from the Open Quantum Materials Database", "space_group": "C2/m", "cell": {"a": 9.86, "b": 3.911, "c": 9.401, "beta": 118.48}, "sites": [["Sc", "4i", 0.0009, 0, 0.1724], ["Zr", "4i", 0.1853, 0, 0.6007], ["Co", "4i", 0.2754, 0, 0.1249], ["Si", "4i", 0.3553, 0, 0.9301], ["Si", "4i", 0.4871, 0, 0.6255]]}}, "notes_on_the_results": {"notes": ["The formation energy is relative to hcp Sc (ferromagnetic in r²SCAN, unlike the real metal; the moments lower that metal by about 40 meV per Sc atom), ω-Zr (lower in r²SCAN than its usual form), ferromagnetic fcc Co (lower in r²SCAN than its usual form) and diamond Si.", "The relaxed crystal is itself among the listed phases, one from OQMD.", "The magnetic order is undecided, since the lowest states are too close to rank with confidence."]}, "run_times": {"relaxation_and_ground_state": ["The learned potential PET-OMat, first guess at the structure, which DFT may not use (10 atoms): 7 s on 4 vCPUs (AMD EPYC).", "r²SCAN single point, 15 runs: from 10 s (10 atoms, 240 k-points, light settings) to 2.8 min (20 atoms, 120 k-points, spin-polarised, light settings) on 4 vCPUs, summing to 16 min.", "r²SCAN single point (20 atoms, 120 k-points, spin-polarised, light settings): 3 s on one H100 GPU.", "r²SCAN single point (20 atoms, 360 k-points, spin-polarised): 52 s on 16 vCPUs (AMD EPYC).", "r²SCAN relaxation, 2 runs (spin-polarised, 5 steps): 22 s (10 atoms, 288 k-points) and 50 s (20 atoms, 128 k-points) on 16 vCPUs (AMD EPYC).", "r²SCAN relaxation (10 atoms, 288 k-points, 6 steps): 28 s on 4 vCPUs (Intel Xeon 6975P-C).", "r²SCAN single point, 3 runs (spin-polarised, light settings): from 2.6 min (10 atoms, 240 k-points) to 6.6 min (20 atoms, 120 k-points) on 4 vCPUs, summing to 13 min.", "r²SCAN single point with band energies (10 atoms, 720 k-points, bands at 432 k-points, spin-polarised): 98 s on 4 vCPUs (Intel Xeon 6975P-C).", "Together these used 2.6 vCPU-hours and 3 s of an H100."]}}